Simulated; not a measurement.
{"formula": "Mn4Co5Ga", "space_group": "P4/mmm", "property": "orbital make-up of the electronic states", "method": {"name": "r²SCAN, with Löwdin's projections of the states", "program": "our DFT code", "known_error": "In our tests on 61 crystals, our DFT code and VASP agreed within 0.05 eV on a centre and 1 point on a share nine times in ten, but another choice of orbitals often changes a share by 10 to 60% of itself, and typically moves a centre by 0.1 eV, or by 0.3 for an early metal's d and 0.7 for a metal's p."}, "notes": ["Our DFT code projects the states on free atoms' orbitals, made orthogonal by Löwdin's method, and our own script averages over energy, so counts and shares are approximate.", "A shell's centre is the mean energy of the middle 80% of its filled states, over all its element's atoms, and its marks are the means around their 10% and 90% points. Its count includes its share of the bonds, so a formally empty shell has one too.", "Energies are from the Fermi level, and states are counted down to −12 eV, or −17 for Ga 4s and Ga 4p. A shell may have gaps between its marks, so its centre is a mean and needn't be a level. Weight in a distant band can pull a mark far out, and the centre too.", "Densities of states are of both spins, and are converged to about 5%, except beside narrow peaks and in dips. Those at the Fermi level are averaged over about 0.1 eV, so beside a steep edge they take in its tail.", "The rest of the states lies in shells that aren't named, such as most elements' outer s, or in no orbital, as between the atoms. Most metals' empty p shells aren't projected on, so their neighbours' counts and shares take in part of that weight.", "The remaining notes are on the crystal's structure and ground state.", "r²SCAN puts the magnetic metals Cr, Fe and Co too low in energy beside many of their compounds, so one that has been made can seem unstable, most of all where that element is among its competing phases.", "r²SCAN can give a metal moments that are too large, or that the real one lacks, and can choose the wrong order.", "r²SCAN's large moments on Mn made several metals' volumes over 5% too large in our tests."], "values": {"filled_shells": {"Mn 3d": {"electrons_per_atom": 5.7, "centre_eV": -2.13, "lower_mark_eV": -4.2, "upper_mark_eV": -0.6}, "Co 3d": {"electrons_per_atom": 7.9, "centre_eV": -1.82, "lower_mark_eV": -3.8, "upper_mark_eV": -0.6}, "Ga 4s": {"electrons_per_atom": 1.1, "centre_eV": -7.47, "lower_mark_eV": -10.5, "upper_mark_eV": -3.4}, "Ga 4p": {"electrons_per_atom": 2.6, "centre_eV": -4.12, "lower_mark_eV": -8.3, "upper_mark_eV": -1.0}}, "states_at_the_fermi_level_per_eV_per_atom": 0.63, "mean_states_per_eV_per_atom_in_ranges_from_the_fermi_level": {"−1.5 to 0 eV": 2.01, "−0.3 to 0 eV": 0.8, "0 to 0.3 eV": 0.62, "0 to 1.5 eV": 0.32}, "shares_at_the_fermi_level_percent": {"Co 3d": 50, "Mn 3d": 38, "Ga 4p": 2, "the rest": 9}, "states_at_the_fermi_level_per_eV_per_atom_of_its_element": {"Mn 3d": 0.6, "Co 3d": 0.64, "Ga 4s": 0.013, "Ga 4p": 0.16}}, "structure": {"cell": {"a": 2.862, "c": 14.148}, "sites": [["Mn", "2g", 0, 0, 0.0998], ["Mn", "2g", 0, 0, 0.2993], ["Co", "1c", 0.5, 0.5, 0], ["Co", "2h", 0.5, 0.5, 0.1993], ["Co", "2h", 0.5, 0.5, 0.4002], ["Ga", "1b", 0, 0, 0.5]], "relaxed_in": "r²SCAN", "starting_structure": "a calculated one from the Alexandria database"}, "ground_state": {"method": "r²SCAN", "program": "our DFT code", "energy_above_hull_meV_per_atom": 60, "magnetic_order": "antiferromagnetic"}, "notes_on_the_results": {"notes": ["Within 1.5 eV of the Fermi level the density of states, per eV and atom and averaged over about 0.1 eV, is highest (3.42) at −1.00 eV. It stays above half of that from −1.58 to −0.68 eV. Within 1.5 eV of the Fermi level it is lowest (0.22) at +0.85 eV."]}, "run_times": {"this_property": ["Our DFT code, r²SCAN single point with density of states (20 atoms, 432 k-points, 1,587-point k-mesh for the density of states, spin-polarised): 73 s on 16 vCPUs (AMD EPYC)."]}}